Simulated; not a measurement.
{"formula": "GeAsTe3", "space_group": "P-31m", "property": "lattice thermal conductivity", "of": {"temperature_K": 300}, "method": {"name": "the phonons' Boltzmann equation with three-phonon, four-phonon and isotope scattering, and wave-like tunnelling between branches, on forces from r²SCAN+rVV10", "program": "The DFT code, phono3py 4.13 and FourPhonon 1.3, with our own scripts for the force constants", "known_error": "In our tests near 300 K, some in PBEsol, crystals that were too anharmonic for this method or had imaginary modes came out at 0.3 to 4 times the measured value."}, "notes": ["The crystal is taken as perfectly ordered, and any mixing of its elements on one kind of site, as in a solid solution, would usually lower the conductivity, and greatly if their masses differ widely.", "Wavevectors q are in the reciprocal axes of the conventional cell.", "The values leave out spin–orbit coupling."], "caution": "Some of these results are doubtful; see the notes after them.", "values": {"conductivity_W_per_m_K": null}, "structure": {"cell": {"a": 7.033, "c": 7.112}, "sites": [["Ge", "2e", 0, 0, 0.1668], ["As", "2c", "1/3", "2/3", 0], ["Te", "6k", 0.355, 0, 0.2624]], "relaxed_in": "r²SCAN+rVV10", "starting_structure": "a guess, made by putting other elements into another crystal's structure, and relaxing or resizing it with learned potentials"}, "ground_state": {"method": "r²SCAN+rVV10", "program": "dft", "energy_above_hull_meV_per_atom": 15, "magnetic_order": "none"}, "notes_on_the_results": {"notes": ["The conductivity isn't settled, since at 300 K the calculated widths of its phonons are on average 8.2% of their frequencies, and we trust this perturbation theory only up to 8%. The fitted force constants give no imaginary phonon.", "The solution itself came to 1.17 W/(m K), as a mean over directions. That and the figures below may be far off, and count as no values. In our tests, crystals that were too anharmonic mostly came out at 0.4 to 0.9 times their measured conductivities, but CuI at 4 times. The force constants were fitted to the forces in 96 randomly displaced supercells, with Born charges found by perturbation theory with r²SCAN.", "By direction, the solution came to 1.49 W/(m K) in the plane of a and b, and 0.53 along c. Across weak bonds the value is the least sure: in three layered crystals, other random supercells moved it by 11 to 24%, and the ratio of the best direction to the worst by up to 37%.", "The heat capacity is 1.32 MJ/(m³ K). In displacements as large as classical thermal motion's, the cubic forces are 20% of the harmonic ones. The strongest bonds set that figure, which says little of a loosely held atom. Over all the modes, most of which carry little heat, the phonons' widths are on average 8.2% of their frequencies. Four-phonon collisions make 14% of the scattering of those that carry the heat.", "Half of the heat is carried by phonons below 23 cm⁻¹, and nine tenths below 52, in a spectrum that reaches 298 and whose widest gap runs from 235 to 297. Half is carried by free paths of over 29 nm, in modes that hold 0.93% of the heat capacity. Half is carried by phonons that are faster than 1.6 km/s, and half by those that live longer than 18 ps. These medians follow whichever modes still carry the heat, so more scattering can raise them. Those figures are of the mean over directions. In the worst one, half of the heat is carried by modes that hold 0.13% of the heat capacity, and the carriers' velocities have a median component that way of 0.97 km/s, and their lifetimes a median of 33 ps. In the best, those are 0.59%, 1.4 km/s and 16 ps.", "By frequency, in steps of 10 cm⁻¹ from zero, the shares of the heat are 3, 38, 25, 16, 7, 4 and 2%, with 5% above 70. By branch, counted from the lowest at each wavevector, the first 6 carry 35, 27, 25, 3, 2 and 2%, and the other 24 together 7%.", "These are the 8 modes with the largest shares of the heat on this mesh of 1,089 wavevectors, each with its number of equivalent wavevectors, its frequency, speed and lifetime, and their joint share: branch 3 at q = (1/11, 0, 1/9), ×12, 20 cm⁻¹, 3.1 km/s, 24 ps, 5.4%; branch 3 at q = (1/11, 0, 0), ×6, 18 cm⁻¹, 3.4 km/s, 31 ps, 4.8%; branch 2 at q = (1/11, 0, 1/9), ×12, 12 cm⁻¹, 2.0 km/s, 45 ps, 4.6%; branch 1 at q = (1/11, 0, 1/9), ×12, 11 cm⁻¹, 1.5 km/s, 71 ps, 4.0%; branch 2 at q = (1/11, 0, 0), ×6, 11 cm⁻¹, 2.1 km/s, 51 ps, 3.0%; branch 1 at q = (1/11, 0, 0), ×6, 6 cm⁻¹, 1.2 km/s, 110 ps, 2.2%; branch 1 at q = (1/11, 0, 2/9), ×12, 14 cm⁻¹, 1.7 km/s, 35 ps, 1.9%; branch 2 at q = (1/11, 0, 4/9), ×12, 23 cm⁻¹, 2.1 km/s, 23 ps, 1.8%. The modes nearest Γ also stand for the longer waves that the mesh misses, so their shares, and those of the lowest frequencies, depend on the mesh.", "It would be 20% higher without four-phonon scattering, the same with one isotope of each element, and 1% lower by relaxation times, which treat every collision as resisting the flow. Tunnelling between modes gives 16% of it, or 0.18 W/(m K), which is left out of the shares of the heat above. Our own correction for the longest sound waves, which phono3py's mesh samples poorly, gives 9% of the conductivity. In grains of 100 nm, whose walls scatter every phonon, it is 0.89 W/(m K), or 76% as much. Of the heat in those grains, tunnelling aside, half is carried below 27 cm⁻¹ and nine tenths below 57, and the lowest three branches carry 81%. With the bulk crystal's tunnelling, the conductivity within such a grain is 1.14 W/(m K) along a, 1.14 along b and 0.37 along c. Tunnelling isn't calculated again for the mean values without four-phonon scattering, with one isotope of each element and in grains, but is held at 0.18 W/(m K).", "By the fitted force constants, the lowest optical mode at Γ is 38 cm⁻¹, with 75% of its kinetic energy on As and 25% on Te; and the lowest mode of the waves that double the cell, at A, is 17 cm⁻¹, moving the atoms mostly perpendicular to c, with 69% of its kinetic energy on Te, 17% on As and 13% on Ge. Under 40 cm⁻¹ the fit can be off by tens of cm⁻¹, and can hide a weak instability.", "At 300 K its phonons are strongly damped. Heat then also shifts their frequencies, which is left out, and can change the value by a third or more.", "A separate calculation of its harmonic spectrum, by frozen waves, found no imaginary mode at its own wavevectors.", "The remaining notes are on the crystal's structure and ground state.", "In r²SCAN+rVV10, a gap as narrow as this crystal's is often half the real one, or less."]}, "run_times": {"this_property": ["Drawing of randomly displaced supercells: 1 s on 4 vCPUs (AMD EPYC).", "r²SCAN+rVV10 single point, 100 runs: from 15 s (30 atoms, 16 k-points) to 72 s (50 atoms, 36 k-points) on 16 vCPUs (AMD EPYC), summing to 52 min.", "r²SCAN DFPT permittivity and Born charges with their ground state (10 atoms, 150 k-points, further k-points of its own for the field's response): 86 s on 16 vCPUs (AMD EPYC).", "phono3py and FourPhonon, phonon Boltzmann transport with three-phonon scattering and randomly sampled four-phonon processes, after a fit of force constants to given forces (10 atoms, 1,089 three-phonon q-points): 5.9 min on 16 vCPUs (AMD EPYC).", "Together these used 16 vCPU-hours."]}}